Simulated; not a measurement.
{"formula": "Sr3CaPu2N6", "space_group": "C2/m", "property": "magnetic ground state among collinear orders", "method": {"name": "r²SCAN", "program": "dft", "known_error": "On compounds of Ce, Yb and the actinides in our tests, it told rightly whether a magnet has a net moment or is an antiferromagnet in 29 of 41, and gave moments to 30 of 43 that have no magnetic order."}, "notes": ["The moments are spins alone, and a site's is that within a sphere whose radius is about 0.4 of its atom's shortest bond.", "A label such as N1 counts that element's sites, in the structure's order.", "The values with spin–orbit coupling rest on a further run, with no atom moved and the spins started along c. All the others leave it out. A small change in an actinide's spin doesn't show that the coupling matters little.", "A partly filled 5f shell has several states in r²SCAN, and a calculation can end in one that is up to 0.1 eV per atom above the lowest, with another gap and another ranking of the magnetic orders.", "The moments on plutonium are the spins alone, without the orbital moment, which opposes the spin and is usually as large or larger. The real moments on plutonium, and their order, may be quite different, or they may vanish.", "r²SCAN puts the filled 5f levels of plutonium too high and the empty ones too low, so the real gap may be much wider than r²SCAN's."], "caution": "Some of these results are doubtful; see the notes after them.", "values": {"magnetic_order": "ferromagnetic", "kind_of_order_is_decided_in_this_method": false, "net_moment_μB_per_formula_unit": 6.0, "magnetisation_T": 0.36, "site_moments_μB": {"Pu": 2.87, "N1": -0.1, "N2": -0.22, "N3": -0.19}, "with_spin_orbit": {"sizes_of_spin_moments_μB": {"Pu": 2.66, "N": {"from": 0.08, "to": 0.19}}, "net_spin_moment_μB_per_formula_unit": 5.7}, "without_it_on_the_same_k_points": {"sizes_of_spin_moments_μB": {"Pu": 2.87, "N": {"from": 0.1, "to": 0.22}}, "net_spin_moment_μB_per_formula_unit": 6.0}, "list_of_orders": [{"order": "spins opposed in none of the Pu–Pu pairs at 3.54 Å, all at 5.98 Å and none at 6.24 Å", "energy_meV_per_magnetic_atom": -0.7}, {"order": "spins opposed in none of the Pu–Pu pairs at 3.54 Å, none at 5.98 Å and all at 6.24 Å", "energy_meV_per_magnetic_atom": -0.5}, {"order": "parallel spins", "energy_meV_per_magnetic_atom": 0}, {"order": "spins opposed in none of the Pu–Pu pairs at 3.54 Å, all at 5.98 Å and all at 6.24 Å", "energy_meV_per_magnetic_atom": 2.5}, {"order": "spins opposed in all of the Pu–Pu pairs at 3.54 Å, none at 5.98 Å and all at 6.24 Å", "energy_meV_per_magnetic_atom": 28}]}, "structure": {"cell": {"a": 15.075, "b": 3.678, "c": 7.365, "beta": 105.4}, "sites": [["Sr", "2a", 0, 0, 0], ["Sr", "4i", 0.3366, 0, 0.6585], ["Ca", "2c", 0, 0, 0.5], ["Pu", "4i", 0.3315, 0, 0.1779], ["N", "4i", 0.1651, 0, 0.6157], ["N", "4i", 0.1896, 0, 0.0907], ["N", "4i", 0.4712, 0, 0.2371]], "relaxed_in": "r²SCAN", "starting_structure": "a calculated one from the Alexandria database"}, "ground_state": {"method": "r²SCAN", "program": "dft", "energy_above_hull_meV_per_atom": 0}, "notes_on_the_results": {"notes": ["By their coarse meshes of k-points, the list's energies can be several meV off.", "The magnetic order is undecided, since the lowest states are too close to rank with confidence. The values are for one of them.", "This is the lowest state found from 14 collinear starts. The list's distances and energies, per Pu, are from rougher runs with fewer k-points, on the structure to which parallel spins first relaxed. The differences below zero are too small for those runs to tell, and the lowest had no final run. In the rougher runs, an opposed order at −0.5 meV per Pu has a gap in r²SCAN that is 0.25 eV wider than parallel spins'. The list leaves out further states, from +6.6 up."]}}